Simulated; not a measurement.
{"formula": "BaGd2Si3O10", "space_group": "P2_1/m", "property": "band gap", "method": {"name": "HSE06, without phonons or spin–orbit coupling", "program": "dft"}, "notes": ["HSE06 with spin–orbit coupling isn't set up here for magnets.", "Coordinates of k are in the reciprocal axes of the conventional cell.", "The remaining notes are on the crystal's structure and ground state.", "r²SCAN can choose the wrong magnetic order, or give one to a crystal that really has none."], "structure": {"cell": {"a": 5.451, "b": 12.248, "c": 6.94, "beta": 106.4}, "sites": [["Ba", "2e", 0.2361, 0.25, 0.4841], ["Gd", "4f", 0.1612, 0.5976, 0.1872], ["Si", "2e", 0.4148, 0.25, 0.0113], ["Si", "4f", 0.3047, 0.5638, 0.7146], ["O", "2e", 0.1243, 0.25, 0.8662], ["O", "2e", 0.6207, 0.25, 0.8839], ["O", "4f", 0.1027, 0.5538, 0.8492], ["O", "4f", 0.1684, 0.626, 0.5073], ["O", "4f", 0.4253, 0.0531, 0.6878], ["O", "4f", 0.4505, 0.1428, 0.1593]], "relaxed_in": "r²SCAN", "starting_structure": "a measured one from the Crystallography Open Database"}, "values": {"band_gap_eV": 6.54, "gap_type": "indirect, but nearly direct", "valence_top_at": "zone-boundary point k = (0, 0, 0.5)", "conduction_bottom_at": "Γ", "least_direct_gap_eV": 6.56, "least_direct_gap_at": "Γ", "band_gap_with_spin_orbit_eV": null}, "ground_state": {"method": "r²SCAN", "program": "dft", "energy_above_hull_meV_per_atom": 4, "band_gap_eV": 5.08, "magnetic_order": "antiferromagnetic"}, "notes_on_the_results": {"on_the_method": {"known_error": "In our tests on 19 crystals other than halides to which it gave over 6 eV, HSE06 missed the measured gap, mostly an edge of absorption, by 0.65 eV on average, and was usually too narrow."}}, "run_times": {"this_property": ["HSE06 single point with band energies (32 atoms, 12 k-points, bands at 10 k-points, spin-polarised): 5.0 min on 16 vCPUs (Intel Xeon)."]}}